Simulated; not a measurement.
{"formula": "BaGeB2Se6", "space_group": "P1", "property": "band gap under pressure", "method": {"name": "r²SCAN, from cells of slightly less and more volume with the shape and atoms relaxed, at 0 K", "program": "dft", "known_error": "In our tests of r²SCAN on nine mostly stiff crystals without moments, the gap's dE/d ln V was on average 1.0 eV from the measured one and its dE/dP 7 meV per GPa, though a soft crystal's error per GPa can be many times that."}, "notes": ["The remaining notes are on the crystal's structure and ground state.", "The gap in r²SCAN is typically 20 to 30% too narrow, by our tests."], "caution": "Some of these results are doubtful; see the notes after them.", "structure": {"cell": {"a": 6.151, "b": 6.289, "c": 6.422, "alpha": 102.78, "beta": 98.16, "gamma": 100.88}, "sites": [["Ba", "1a", 0, 0, 0], ["Ge", "1a", 0.4555, 0.2016, 0.5928], ["B", "1a", 0.185, 0.6051, 0.4301], ["B", "1a", 0.6118, 0.4665, 0.1904], ["Se", "1a", 0.1144, 0.3165, 0.5376], ["Se", "1a", 0.3106, 0.565, 0.1492], ["Se", "1a", 0.3901, 0.8558, 0.6922], ["Se", "1a", 0.5648, 0.1526, 0.2479], ["Se", "1a", 0.7351, 0.4302, 0.8992], ["Se", "1a", 0.8817, 0.7108, 0.3939]], "relaxed_in": "r²SCAN", "starting_structure": "a guess, made by putting other elements into another crystal's structure, and relaxing or resizing it with learned potentials"}, "values": {"gap_slope_with_pressure_meV_per_GPa": null, "gap_slope_with_log_volume_eV": null, "least_direct_gap_slope_with_log_volume_eV": 1.11, "hydrostatic_bulk_modulus_GPa": 37.8}, "ground_state": {"method": "r²SCAN", "program": "dft", "energy_above_hull_meV_per_atom": 0, "band_gap_eV": 2.15, "magnetic_order": "none"}, "notes_on_the_results": {"notes": ["With 2% less and more volume (steps of 0.02 in ln V), and the shape and atoms relaxed, the pressure changes by +0.80 and −0.71 GPa, which is a bulk modulus of 37.8 GPa. Each 1% of volume changes a by 0.26%, b by 0.34% and c by 0.42%, and the angles too.", "The r²SCAN gap changes by −18 meV when squeezed and by +8 meV when stretched. Those make no single slope, as the bottom of the conduction bands moves to another k-point when stretched. The squeezed side alone gives a dE/d ln V of 0.91 eV and the stretched side 0.42, and neither counts as a result.", "The least direct gap changes by −24 meV when squeezed and by +21 meV when stretched, so its dE/d ln V is 1.11 eV and its dE/dP is −29.3 meV per GPa."]}, "run_times": {"this_property": ["r²SCAN relaxation in a fixed cell, 11 runs (10 atoms, 180 k-points): from 33 s (3 steps) to 82 s (5 steps) on 16 vCPUs (AMD EPYC), summing to 10 min.", "r²SCAN single point with band energies, 3 runs (10 atoms, 48 k-points, bands at 79 k-points): 11 to 14 s each on 16 vCPUs (AMD EPYC), summing to 38 s.", "Together these used 2.8 vCPU-hours."]}}